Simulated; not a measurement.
{"formula": "Bi3(TeO6)(BO3)", "space_group": "P6_3", "property": "relaxed structure and ground state", "method": {"name": "optB88-vdW", "program": "VASP 6.6.1", "in_general": "The crystal is relaxed with density functional theory in VASP, a plane-wave PAW code, using optB88-vdW, a nonlocal van der Waals functional, with spin. DFT starts from a learned potential's guess (PET-MAD or PET-OMat) where that lies near the starting structure, and from the starting structure too where the guess goes far. A few collinear magnetic orders are tried wherever a moment survives, and the relaxation keeps the starting symmetry unless such an order lowers it. All this is at 0 K, for perfectly ordered crystals, without zero-point energy, spin–orbit coupling or a Hubbard U. VASP gives the energies, forces and stresses, and our own optimiser moves the atoms and the cell, with the stress corrected for the finite cutoff.", "caveats": ["Spin–orbit coupling, which is left out, may narrow this gap. In our tests on 266 insulators with bismuth, pooled over methods from PBE and r²SCAN to hybrids and G₀W₀, it took 0.45 eV off the gap in the median, and up to 1.7."]}, "structure": {"cell": {"a": 8.879, "c": 5.822}, "sites": [["Bi", "6c", 0.0537, 0.3482, 0], ["B", "2a", 0, 0, 0.189], ["Te", "2b", "1/3", "2/3", 0.5307], ["O", "6c", 0.0767, 0.1791, 0.6822], ["O", "6c", 0.1251, 0.5865, 0.7262], ["O", "6c", 0.2134, 0.7534, 0.3384]], "relaxed_in": "optB88-vdW", "starting_structure": "a measured one from the Crystallography Open Database", "before_relaxation": {"space_group": "P6_3", "cell": {"a": 8.751, "c": 5.898}, "sites": [["Bi", "6c", 0.0479, 0.3462, 0], ["B", "2a", 0, 0, 0.1819], ["Te", "2b", "1/3", "2/3", 0.5256], ["O", "6c", 0.0804, 0.1813, 0.6736], ["O", "6c", 0.126, 0.5853, 0.7111], ["O", "6c", 0.2135, 0.7536, 0.339]]}}, "values": {"volume_Å3_per_atom": 14.19, "density_g_per_cm3": 7.6, "formation_energy_eV_per_atom": -1.614, "band_gap_eV": 2.62, "least_direct_gap_eV": 2.81, "magnetic_order": "none"}, "measured": ["Measured at an unlisted temperature: a = 8.751 Å and c = 5.898 Å (Xia et al., Journal of the American Chemical Society, 2016; COD 4125285). The relaxed volume is 1.6% larger. In the measured cell, the relaxed fractional coordinates put every atom within 0.06 Å of its measured place."], "notes_on_the_results": {"notes": ["Relaxed Bi₃(TeO₆)(BO₃): space group P6_3, 28 atoms in the primitive cell, 14.19 Å³ per atom, 7.60 g/cm³", "Neighbours: Bi has 6 O at 2.28 to 2.47 Å. B has 3 O at 1.38 Å. Te has 6 O (3 at 1.95 and 3 at 1.98 Å) [TeO₆ octahedron, angles 83 to 98°]. O1 has 1 B at 1.38 Å and 2 Bi at 2.35 and 2.45 Å. O2 has 1 Te at 1.98 Å and 2 Bi at 2.35 and 2.46 Å. O3 has 1 Te at 1.95 Å and 2 Bi at 2.28 and 2.47 Å.", "Formation energy: −1.614 eV per atom, from rhombohedral Bi (space group R-3m), α-rhombohedral B (space group R-3m), trigonal Te (space group P3_121) and O₂ molecules.", "Magnetism: no moments survive from a start with parallel spins.", "Band gap (optB88-vdW): 2.62 eV, indirect, from a point near k = (0, 0, 0.15) to a point near k = (0, 0, 0.4). At their nearest, the two edges' k-points lie 0.27 Å⁻¹ apart. The least direct gap is 2.81 eV, at a point near k = (0, 0, 0.29). Spin–orbit coupling, which is left out, may narrow this gap. In our tests on 266 insulators with bismuth, pooled over methods from PBE and r²SCAN to hybrids and G₀W₀, it took 0.45 eV off the gap in the median, and up to 1.7. Here k is in the reciprocal axes of the conventional cell."]}, "run_times": {"this_calculation": ["VASP, optB88-vdW single point, 2 runs (28 atoms): 61 s (12 k-points, spin-polarised, light settings) and 1.8 min (80 k-points) on 32 vCPUs (AMD EPYC).", "The learned potential PET-OMat, finite-difference Hessian to precondition DFT's relaxation (28 atoms): 12 s on 4 vCPUs (Intel Xeon).", "VASP, optB88-vdW relaxation (28 atoms, 12 k-points, 3 steps): 2.0 min on 32 vCPUs (AMD EPYC).", "VASP, optB88-vdW single point with band energies (28 atoms, 36 k-points, bands at 72 k-points): 5.3 min on 32 vCPUs (Intel Xeon).", "Together these used 5.4 vCPU-hours."]}}